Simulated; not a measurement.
{"formula": "HfTi3N4", "space_group": "Cmmm", "property": "phonon-limited electrical resistivity", "method": {"name": "Harmonic phonons and their coupling to the electrons by linear response in PBEsol, with spin–orbit coupling, and then the Boltzmann equation, whose result our own script scales to the converged plasma energy", "program": "dft", "known_error": "In our tests on 16 heavy metals it gave 0.6 to 1.3 times the measured resistivities, and typically 0.85 times."}, "notes": ["Hf and Ti are ordered here on sites with like surroundings, over which a real sample may mix them at random. The resistivity is the ordered model's. Scattering by disorder is left out, and can far outweigh the phonons', so the disordered alloy's may be many times higher.", "The mesh of phonons stands for a supercell 12 Å wide. The electrons' smearing of 0.4 eV, with which the phonons were calculated, can hide a weak charge-density wave. For the sums over the Fermi surface, the phonons and their coupling were interpolated onto a much denser mesh.", "The resistivity that is given without an axis is the inverse of the conductivity's mean over directions, the mean free path is a mean too, and the plasma energy a root mean square.", "In our tests on 19 superconductors, which were without spin–orbit coupling, λ in PBEsol missed the value inferred from experiment by a factor of 1.4 on average.", "It's in PBEsol since we don't run r²SCAN's linear response with spin–orbit coupling."], "caution": "Some of these results are doubtful; see the notes after them.", "structure": {"cell": {"a": 6.098, "b": 8.631, "c": 3.06}, "sites": [["Hf", "2a", 0, 0, 0], ["Ti", "2b", 0.5, 0, 0], ["Ti", "4f", 0.25, 0.25, 0.5], ["N", "4h", 0.2571, 0, 0.5], ["N", "4i", 0, 0.2537, 0]], "relaxed_in": "r²SCAN", "starting_structure": "a calculated one from the Alexandria database"}, "values": {"resistivity_300K_microohm_cm": 18, "resistivity_by_axis_300K_microohm_cm": {"a": 18, "b": 17, "c": 18}, "resistivity_rise_300K_percent_per_K": 0.43, "resistivity_77K_microohm_cm": 1.5, "resistivity_of_8nm_wire_along_best_of_three_axes_300K_microohm_cm": 22, "current_weighted_mean_free_path_300K_nm": 4.0, "drude_lifetime_300K_fs": 5.5, "electronic_thermal_conductivity_by_wiedemann_franz_300K_W_per_m_K": 41, "plasma_energy_eV": 7.1, "plasma_energy_by_axis_eV": {"a": 7.0, "b": 7.2, "c": 7.2}, "root_mean_square_fermi_speed_1e6_m_per_s": 0.69, "states_of_both_spins_at_fermi_level_per_eV_per_atom": 0.4, "electron_phonon_coupling_lambda": 0.7, "transport_electron_phonon_coupling": 0.91, "phonon_energy_below_which_half_of_the_transport_coupling_lies_meV": 28, "phonon_energy_below_which_half_of_the_resistivity_at_77K_lies_meV": 22}, "ground_state": {"method": "r²SCAN", "program": "dft", "energy_above_hull_meV_per_atom": 31, "magnetic_order": "none"}, "notes_on_the_results": {"notes": ["The values aren't for the structure given, but for the one to which it relaxes again in PBEsol without spin–orbit coupling, where its volume is 1.9% smaller.", "In μΩ cm, the resistivity is 1207 times the transport coupling, λ_tr, over the square of the plasma energy in eV, times 0.85 for how fully 300 K excites the phonons, and times 0.96 for the rest: the current favours the states that scatter least, and the bands change within kT of the Fermi level. The rise with temperature and the value at 77 K are by Ziman's formula, which at 77 K lay 10 to 80% above the full Boltzmann equation in our tests.", "The wire is a square one along b, the best of three directions at right angles, whose walls scatter every electron diffusely. Wires in other directions may differ: in our two tests on cubic metals, they gave up to 7% more in NiAl, and about twice as much in ReO₃.", "The mean free path isn't scaled to the converged plasma energy, and its convergence with the mesh for the Fermi surface wasn't checked. With an eighth of the points on the mesh for the Fermi surface, the resistivity comes out 2% lower, and changes by up to 3% along single directions, and the wire's differs by 2%. The full mesh's density of states is within 3% of the converged one. The phonons' own mesh wasn't refined."]}, "run_times": {"this_property": ["PBEsol single point, 2 runs (8 atoms): 3 s (120 k-points) and 7 s (1,024 k-points) on 4 vCPUs.", "PBEsol relaxation (8 atoms, 432 k-points, 6 steps): 19 s on 4 vCPUs (Intel Xeon Platinum 8488C).", "PBEsol+SOC DFPT electron–phonon coupling with its ground state, Boltzmann resistivity and Eliashberg equations (8 atoms, 432 k-points, 16-point q-mesh, 5,488-point fine k- and q-mesh): 91 min on 60 vCPUs (Intel Xeon).", "Together these used 91 vCPU-hours."]}}